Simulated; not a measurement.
{"formula": "TaBO4", "space_group": "I4_1/amd", "property": "lattice thermal conductivity", "of": {"temperature_K": 300}, "method": {"name": "the phonons' Boltzmann equation with three-phonon, four-phonon and isotope scattering, and wave-like tunnelling between branches, on forces from r²SCAN", "program": "The DFT code, phono3py 4.13 and FourPhonon 1.3, with our own scripts for the force constants", "known_error": "In our test of r²SCAN near 300 K on 44 crystals that are bonded in three dimensions, it lay typically 13% above single crystals' measured values and 50% above polycrystals', and one in ten was off by a factor of 2."}, "notes": ["The crystal is taken as perfectly ordered, and any mixing of its elements on one kind of site, as in a solid solution, would usually lower the conductivity, and greatly if their masses differ widely.", "The conductivity is a mean over directions, for the perfect lattice as it is at 0 K, whether or not that survives to this temperature.", "The force constants were fitted to the forces in 76 randomly displaced supercells, with Born charges found by perturbation theory with r²SCAN.", "The strongest bonds set the cubic forces' share, which says little of a loosely held atom.", "The carriers' medians are weighted by the heat that each mode carries, and that of the free path needn't be the product of the other two. These medians follow whichever modes still carry the heat, so more scattering can raise them.", "Branches are counted from the lowest at each wavevector.", "The phonons' mesh has 686 wavevectors, and a listed mode's share of the heat is that of all its equivalent wavevectors together. The modes nearest Γ also stand for the longer waves that the mesh misses, so their shares, and those of the lowest frequencies, depend on the mesh.", "Tunnelling between branches is in the conductivity, and is left out of the shares of the heat and of the medians.", "The grains' walls are taken to scatter every phonon. The values by axis within one grain have the bulk crystal's tunnelling.", "Wavevectors q are in the reciprocal axes of the conventional cell.", "The values leave out spin–orbit coupling.", "The remaining notes are on the crystal's structure and ground state.", "In a wide-gap oxide of Ti, V, Nb, Ta, Mo or W, the gap in r²SCAN is typically 0 to 15% below the measured edge of absorption, by our tests."], "structure": {"origin_choice": 2, "cell": {"a": 6.223, "c": 5.481}, "sites": [["Ta", "4a", 0, 0.75, 0.125], ["B", "4b", 0, 0.25, 0.375], ["O", "16h", 0, 0.0715, 0.1997]], "relaxed_in": "r²SCAN", "starting_structure": "a measured one from the Crystallography Open Database"}, "values": {"conductivity_W_per_m_K": 46, "conductivity_by_axis_W_per_m_K": {"a": 43, "b": 43, "c": 52}, "isotopically_pure_conductivity_W_per_m_K": 46, "conductivity_in_100_nm_grains_W_per_m_K": 18, "conductivity_by_axis_within_one_100_nm_grain_W_per_m_K": {"a": 18, "b": 18, "c": 19}, "frequency_below_which_heat_is_carried_in_100_nm_grains_cm-1": {"50%": 129, "90%": 339}, "percent_of_heat_by_the_lowest_three_branches_in_100_nm_grains": 64, "lattice_thermal_diffusivity_mm2_per_s": 16, "isochoric_heat_capacity_MJ_per_m3_K": 2.79, "heat_carriers": {"median_free_path_nm": 180, "median_speed_km_per_s": 4.1, "median_lifetime_ps": 41, "percent_of_heat_capacity_that_carries_half_the_heat": 0.98}, "frequency_below_which_heat_is_carried_cm-1": {"50%": 96, "90%": 231}, "percent_of_heat_by_frequency_cm-1": {"0 to 50": 18, "50 to 100": 39, "100 to 150": 24, "150 to 200": 5, "200 to 250": 5, "250 to 300": 3, "300 to 350": 2, "over 350": 4}, "percent_of_heat_by_branch": {"1": 37, "2": 22, "3": 25, "4": 2, "5": 2, "6": 2, "7 to 36": 11}, "modes_that_carry_the_most_heat": [{"branch": 1, "at": "q = (1/7, 0, 0)", "equivalent_wavevectors": 4, "frequency_cm-1": 25, "speed_km_per_s": 3.2, "lifetime_ps": 660, "percent_of_heat": 5.8}, {"branch": 3, "at": "q = (1/7, 0, 1/7)", "equivalent_wavevectors": 8, "frequency_cm-1": 97, "speed_km_per_s": 7.8, "lifetime_ps": 56, "percent_of_heat": 5.4}, {"branch": 3, "at": "q = (0, 0, 1/7)", "equivalent_wavevectors": 2, "frequency_cm-1": 78, "speed_km_per_s": 8.6, "lifetime_ps": 110, "percent_of_heat": 4.1}, {"branch": 3, "at": "q = (1/7, 1/7, 1/7)", "equivalent_wavevectors": 8, "frequency_cm-1": 107, "speed_km_per_s": 7.1, "lifetime_ps": 53, "percent_of_heat": 3.8}, {"branch": 1, "at": "q = (1/7, 0, 1/7)", "equivalent_wavevectors": 8, "frequency_cm-1": 47, "speed_km_per_s": 4.1, "lifetime_ps": 140, "percent_of_heat": 3.7}, {"branch": 2, "at": "q = (1/7, 0, 0)", "equivalent_wavevectors": 4, "frequency_cm-1": 35, "speed_km_per_s": 4.5, "lifetime_ps": 150, "percent_of_heat": 2.6}, {"branch": 3, "at": "q = (1/7, 0, 0)", "equivalent_wavevectors": 4, "frequency_cm-1": 65, "speed_km_per_s": 8.2, "lifetime_ps": 42, "percent_of_heat": 2.4}, {"branch": 3, "at": "q = (1/7, 1/7, 0)", "equivalent_wavevectors": 4, "frequency_cm-1": 76, "speed_km_per_s": 6.7, "lifetime_ps": 70, "percent_of_heat": 2.4}], "heat_capacity_weighted_anharmonic_linewidth_percent_of_frequency": 0.65, "cubic_forces_at_classical_thermal_displacements_percent_of_harmonic": 10, "four_phonon_percent_of_heat_carrying_phonons_scattering": 3, "tunnelling_percent_of_conductivity": 1}, "ground_state": {"method": "r²SCAN", "program": "dft", "energy_above_hull_meV_per_atom": 0, "magnetic_order": "none"}, "notes_on_the_results": {"notes": ["The conductivity would be 3% higher without four-phonon scattering, and 1% higher in the relaxation-time approximation.", "Our own correction for the longest sound waves, which phono3py's mesh samples poorly, gives 15% of the conductivity.", "By the fitted force constants, the lowest optical mode at Γ is 164 cm⁻¹, moving the atoms mostly perpendicular to c, with 100% of its kinetic energy on O; and the lowest mode of the waves that double the cell, at the zone-boundary point q = (0, 0, 1), is 100 cm⁻¹, moving the atoms mostly perpendicular to c, with 87% of its kinetic energy on Ta and 11% on O.", "A separate calculation of its harmonic spectrum, by frozen waves, found no imaginary mode at its own wavevectors."]}, "run_times": {"this_property": ["Drawing of randomly displaced supercells: 1 s on 4 vCPUs (Intel Xeon).", "r²SCAN single point, 66 runs: from 6 s (36 atoms, 9 k-points) to 51 s (60 atoms, 12 k-points) on 4 vCPUs, summing to 18 min.", "r²SCAN single point, 14 runs (60 atoms): from 5 s to 14 s (both of those: 9 k-points) on 16 vCPUs, summing to 2.0 min.", "r²SCAN DFPT permittivity and Born charges with their ground state (12 atoms, 5×5×5 k-mesh, further k-points of its own for the field's response): 6 s on 4 vCPUs (AMD EPYC 9R45).", "phono3py and FourPhonon, phonon Boltzmann transport with three-phonon scattering and randomly sampled four-phonon processes, after a fit of force constants to given forces (12 atoms, 686 three-phonon q-points): 3.0 min on 16 vCPUs (AMD EPYC).", "Together these used 2.5 vCPU-hours."]}}